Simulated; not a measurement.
{"title": "SnH₄(g) → SnH₃* + H*, at two bonded surface atoms (bare Si and bare Si) on otherwise H-covered Si(110)", "sort": "dissociative adsorption", "process": "epitaxy on Si from the vapour, or its doping, pretreatment or contamination", "equation": "SnH₄(g) → SnH₃* + H*", "surface": "H-covered Si(110): unreconstructed. Each dangling bond bears H, except at the reacting site. The site is two bonded surface atoms (Si and Si), which are bare. What it costs to uncover a site isn't counted. In the equation, * marks a group on the surface.", "molecules": ["stannane"], "series": [{"series": "dissociative adsorption, as the reaction changes (crystal: Si; face: (110); cover of the other sites: H; at two bonded surface atoms (bare Si and bare Si))", "what_changes": "the reaction", "here": "SnH₄(g) → SnH₃* + H*"}, {"series": "dissociative adsorption, as the face changes (reaction: SnH₄(g) → SnH₃* + H*; crystal: Si; cover of the other sites: H)", "what_changes": "the face", "here": "(110), at two bonded surface atoms (bare Si and bare Si)"}, {"series": "dissociative adsorption, as the crystal changes (reaction: SnH₄(g) → SnH₃* + H*; face: (110); cover of the other sites: H; site: two bonded surface atoms)", "what_changes": "the crystal", "here": "Si, at two bonded surface atoms (bare Si and bare Si)"}, {"series": "dissociative adsorption, as the site changes (reaction: SnH₄(g) → SnH₃* + H*; crystal: Si; face: (110); cover of the other sites: H)", "what_changes": "the site", "here": "at two bonded surface atoms (bare Si and bare Si)"}], "method": {"slab": "The slab has 5 atomic layers, and was built at the bulk's r²SCAN+rVV10 lattice constants. Its lowest layer is held, as is the underside's ending of H. The top's reconstruction and cover were chosen, and weren't tested against others. For this record DFT relaxed all but the 24 held atoms of the slab's 82 (Si₆₀H₂₂), in a periodic cell of 11.53 by 10.87 Å at 90° (1.25 nm²) that is 25 Å high.", "dft": "Plane-wave PAW DFT in our DFT code, with a cutoff of 510 eV (around which the plane waves fade out), a 2×2 mesh of k-points shifted from Γ by 0.5 and 0.5 of a step, Gaussian smearing of 0.02 eV and a dipole correction. Each gas is one molecule in a box, at the same cutoff. Structures were converged on r²SCAN+rVV10's own forces, to 0.03 eV/Å unless a doubt says otherwise, by our optimiser, in which a learned potential only chooses the next point. Each energy is then a single point with a search for lower electronic states, magnetic ones included. The values in HSE06-D3(BJ), rev-vdW-DF2 and RPBE are such single points on r²SCAN+rVV10's structures, and not those methods' own minima or saddles. RPBE has no dispersion term, so can put a state that dispersion binds, as it does a large adsorbed molecule, far too high.", "search": "Paths were searched with the potential PET-MAD (PET-MAD-S 1.6, learned from r²SCAN without spin), with D3(BJ) added. From 2 choices of reacting atoms it relaxed 131 poses with the bonds half made, tried to climb from 12 of them to saddles, and drove the bonds from 10 other starts, and found 14 paths, repeats included. 3 of the lowest paths were then tried in DFT. The record gives one that runs downhill from the gas if there is one, and otherwise the lowest, preferring those without side reactions. Each saddle has a negative curvature in DFT, and was followed down on both sides. A lower path, or another reaction altogether, may exist. Any barrier between the gas and the path's start wasn't searched for in DFT.", "clusters": "A value “on a cluster” is the slab's in HSE06-D3(BJ), plus the named method's less HSE06-D3(BJ)'s on H16Si6Sn, which is cut from each structure around the reacting atoms, with H on its 10 cut bonds. A gas is its own cluster. Those runs are our DFT code's, all-electron and scalar-relativistic, with the functionals in x2c-TZVPPall with added diffuse functions, and with no counterpoise correction. CCSD(T) is on restricted Hartree–Fock orbitals, with a frozen core and frozen natural orbitals, in x2c-TZVPPall, and MP2 adds the step to x2c-QZVPPall with diffuse functions, without extrapolating. Whatever the cluster leaves out, such as most of a molecule's binding by dispersion, stays the hybrid's. As a test of the cut, the change from r²SCAN+rVV10 to HSE06-D3(BJ) in the reaction energy differs by 0.03 eV between cluster and slab, or 1% of that value.", "zero_point_terms": "They are harmonic, from the vibrations of 13 atoms at and around the reacting bonds, with all the others held. Each is for r²SCAN+rVV10's own states, and needn't suit a method whose value is between others.", "warnings": "The optimiser's points go through the program's interface for dynamics, which can warn of a trajectory's energy whenever the search jumps to an unrelated structure. A real change of electronic state at a given structure shows against its single point, and is then listed as a doubt."}, "known_errors": ["This sort of step missed our check against measurements. Against 3 measured activation energies of hydrides' and HCl's sticking on Si(001) and Ge(001), with zero-point terms added and the lowest of our mechanisms for each, r²SCAN+rVV10 was off by 0.33 eV on average (98% of their mean size), and too low in each. On the same structures the error was 0.26 eV (77%) in HSE06-D3(BJ), 0.21 eV (62%) in rev-vdW-DF2, 0.19 eV (57%) in RPBE. An apparent activation energy of sticking is only a rough measure of the saddle's energy from the gas.", "In 94 random steps of this kind, a second search with two to four times the tries found a path more than 0.1 eV lower, or one with no barrier, in 6, where barriers averaged 1.0 eV. Six slower ones hadn't ended, and neither search can find a mechanism that wasn't among its routes.", "On our structures, mostly of non-metals, VASP's single points repeated 133 of r²SCAN+rVV10's barriers to 0.008 eV on average (1% of their mean size), and 159 reaction energies to 0.012 eV (1%). A finer k-mesh moved such values by under 0.01 eV on average (under 1%), and by 0.17 eV at most.", "Energies are electronic ones, extrapolated to no smearing, with no zero-point, thermal or entropy terms and no spin–orbit coupling. They hold for this slab and coverage, and the slab's size wasn't varied for this case."], "reacting_bonds": {"site_and_mechanism": "SnH₃ goes to a surface Si atom and H to the other", "bonds_to_form": ["Sn83–Si5", "H84–Si2"], "bonds_to_break": ["Sn83–H84"]}, "outcome": "One saddle was found on the path.", "values": [{"quantity": "barrier", "definition": "The energy of the saddle less that of the path's start.", "eV": {"r²SCAN+rVV10": 0.09, "CCSD(T) on a cluster": 0.14, "HSE06-D3(BJ)": 0.09, "rev-vdW-DF2": 0.13, "RPBE": 0.08, "ωB97M-V on a cluster": 0.15}, "agreement": "The slab's 3 methods with dispersion span 0.04 eV.", "zero_point_term_to_add_eV": {"r²SCAN+rVV10": 0.0}}, {"quantity": "saddle's energy from the gas", "definition": "The energy of the saddle less that of the reactants apart. It's negative where the saddle lies below the gas's level.", "eV": {"r²SCAN+rVV10": -0.52, "CCSD(T) on a cluster": -0.46, "HSE06-D3(BJ)": -0.63, "rev-vdW-DF2": -0.4, "RPBE": 0.05, "ωB97M-V on a cluster": -0.49}, "agreement": "The slab's 3 methods with dispersion agree on the sign, and span 0.23 eV, or 44% of r²SCAN+rVV10's value. RPBE, without dispersion, has the opposite sign to r²SCAN+rVV10.", "zero_point_term_to_add_eV": {"r²SCAN+rVV10": 0.04}}, {"quantity": "reverse barrier", "definition": "The energy of the saddle less that of the path's end.", "eV": {"r²SCAN+rVV10": 2.18, "CCSD(T) on a cluster": 2.31, "HSE06-D3(BJ)": 2.17, "rev-vdW-DF2": 2.05, "RPBE": 2.0, "ωB97M-V on a cluster": 2.25}, "agreement": "The slab's 3 methods with dispersion span 0.13 eV, or 6% of r²SCAN+rVV10's value.", "zero_point_term_to_add_eV": {"r²SCAN+rVV10": -0.04}}, {"quantity": "adsorption energy", "definition": "The energy of the path's start less that of the reactants apart. It's negative where the gas binds, before it reacts. Only places near the reacting sites were searched.", "eV": {"r²SCAN+rVV10": -0.61, "CCSD(T) on a cluster": -0.6, "HSE06-D3(BJ)": -0.72, "rev-vdW-DF2": -0.53, "RPBE": -0.02, "ωB97M-V on a cluster": -0.64}, "agreement": "The slab's 3 methods with dispersion agree on the sign, and span 0.19 eV, or 31% of r²SCAN+rVV10's value.", "zero_point_term_to_add_eV": {"r²SCAN+rVV10": 0.05}}, {"quantity": "reaction energy", "definition": "The energy of the path's end less that of the reactants apart. It's negative where the step releases energy. The product is the minimum in which this path ends, and may not be the lowest.", "eV": {"r²SCAN+rVV10": -2.7, "CCSD(T) on a cluster": -2.77, "HSE06-D3(BJ)": -2.8, "rev-vdW-DF2": -2.45, "RPBE": -1.94, "ωB97M-V on a cluster": -2.75}, "agreement": "The slab's 3 methods with dispersion agree on the sign, and span 0.35 eV, or 13% of r²SCAN+rVV10's value. RPBE, without dispersion, has the same sign as r²SCAN+rVV10.", "zero_point_term_to_add_eV": {"r²SCAN+rVV10": 0.09}}], "rate_constants": {"about": "log₁₀ of rates in s⁻¹ over one saddle at one site, by harmonic transition-state theory. Each takes its method's energies, and r²SCAN+rVV10's quantum vibrations of the atoms that the zero-point terms cover, with those under 50 cm⁻¹ raised to that. The spread is that of the methods with dispersion. It isn't the whole error, since tunnelling, other paths, anharmonic motion and the other atoms' entropy are left out. None is given where a barrier is too low for the theory, or from a molecule that the method binds by under 3kT. They haven't been checked against measurements, and aren't rates of growth or etching.", "tables": [{"of": "From the gas over the saddle. It's for a free site and an ideal gas at 1 Torr, and holds while adsorbed molecules mostly desorb again. None is given where they would mostly fill the site.", "rates": [{"celsius": 400, "log10_per_second": {"r²SCAN+rVV10": null, "CCSD(T) on a cluster": null, "HSE06-D3(BJ)": null, "rev-vdW-DF2": 4.5, "RPBE": 1.1, "ωB97M-V on a cluster": null}}, {"celsius": 600, "log10_per_second": {"r²SCAN+rVV10": null, "CCSD(T) on a cluster": 4.3, "HSE06-D3(BJ)": null, "rev-vdW-DF2": 4.0, "RPBE": 1.4, "ωB97M-V on a cluster": 4.5}}, {"celsius": 800, "log10_per_second": {"r²SCAN+rVV10": 4.3, "CCSD(T) on a cluster": 4.0, "HSE06-D3(BJ)": null, "rev-vdW-DF2": 3.7, "RPBE": 1.6, "ωB97M-V on a cluster": 4.2}}, {"celsius": 1000, "log10_per_second": {"r²SCAN+rVV10": 4.0, "CCSD(T) on a cluster": 3.8, "HSE06-D3(BJ)": null, "rev-vdW-DF2": 3.6, "RPBE": 1.8, "ωB97M-V on a cluster": 3.9}}]}, {"of": "From the path's start over the saddle. The molecule can desorb instead, so this doesn't rank gases by how readily they react.", "rates": [{"celsius": 400, "log10_per_second": {"r²SCAN+rVV10": 11.5, "CCSD(T) on a cluster": 11.2, "HSE06-D3(BJ)": 11.5, "rev-vdW-DF2": 11.2, "RPBE": null, "ωB97M-V on a cluster": 11.1}, "spread_in_decades": 0.4}, {"celsius": 600, "log10_per_second": {"r²SCAN+rVV10": 11.7, "CCSD(T) on a cluster": 11.4, "HSE06-D3(BJ)": 11.6, "rev-vdW-DF2": 11.4, "RPBE": null, "ωB97M-V on a cluster": 11.3}, "spread_in_decades": 0.4}, {"celsius": 800, "log10_per_second": {"r²SCAN+rVV10": 11.8, "CCSD(T) on a cluster": 11.5, "HSE06-D3(BJ)": 11.7, "rev-vdW-DF2": 11.6, "RPBE": null, "ωB97M-V on a cluster": 11.5}, "spread_in_decades": 0.3}, {"celsius": 1000, "log10_per_second": {"r²SCAN+rVV10": 11.8, "CCSD(T) on a cluster": 11.6, "HSE06-D3(BJ)": 11.8, "rev-vdW-DF2": 11.7, "RPBE": null, "ωB97M-V on a cluster": 11.6}, "spread_in_decades": 0.2}]}, {"of": "Backwards from the path's end over the saddle.", "rates": [{"celsius": 400, "log10_per_second": {"r²SCAN+rVV10": -3.4, "CCSD(T) on a cluster": -4.4, "HSE06-D3(BJ)": -3.4, "rev-vdW-DF2": -2.4, "RPBE": -2.0, "ωB97M-V on a cluster": -4.0}, "spread_in_decades": 2.0}, {"celsius": 600, "log10_per_second": {"r²SCAN+rVV10": 0.3, "CCSD(T) on a cluster": -0.5, "HSE06-D3(BJ)": 0.3, "rev-vdW-DF2": 1.1, "RPBE": 1.3, "ωB97M-V on a cluster": -0.1}, "spread_in_decades": 1.6}, {"celsius": 800, "log10_per_second": {"r²SCAN+rVV10": 2.6, "CCSD(T) on a cluster": 2.0, "HSE06-D3(BJ)": 2.6, "rev-vdW-DF2": 3.2, "RPBE": 3.5, "ωB97M-V on a cluster": 2.3}, "spread_in_decades": 1.2}, {"celsius": 1000, "log10_per_second": {"r²SCAN+rVV10": 4.2, "CCSD(T) on a cluster": 3.7, "HSE06-D3(BJ)": 4.2, "rev-vdW-DF2": 4.7, "RPBE": 4.9, "ωB97M-V on a cluster": 3.9}, "spread_in_decades": 1.0}]}]}, "states": {"about": "All of these are r²SCAN+rVV10's, unless a key names another method. An atom's number is its place in the cell, and a bonded neighbour is any atom within about 1.3 times the sum of the covalent radii, which at a saddle can be a mere contact. Energies count from the surface before the step, with any arriving gas far away. An imaginary wavenumber is from DFT's curvature along a direction that the optimiser's model gave, so its size is a lower limit. Stiff vibrations are the harmonic ones above 1300 cm⁻¹, of the atoms around the reacting bonds alone. Bader's charges are left out where their basins were doubtful, and on a slab with covalent bonds between like atoms, where their signs can mislead. Löwdin's are on another scale, and are too positive by the electrons that their orbitals miss, as their mean shows. A slab's gap and edges are those of the whole thin slab at its k-points, surface states and underside included, so they aren't the material's own. Those points omit Γ, so they can overstate even the slab's gap, and serve only to compare states. Where a molecule has no bound empty level, its LUMO is a state of its box. The dipole is the whole cell's, and is positive where its positive end is on top.", "in_order": [{"state": "the surface before the step", "is": "a minimum", "stiff_vibrations_per_cm": [2136, 2160], "bonded_neighbours_Å": {"Si2": "Si5 2.28, Si4 2.37, Si14 2.41", "Si5": "Si2 2.28, Si17 2.32, Si3 2.34"}, "loewdin_charges_e": {"Si2": -0.14, "Si5": 0.22, "mean of all atoms": 0.04}, "gap_eV": {"r²SCAN+rVV10": 1.0, "HSE06-D3(BJ)": 1.41}, "band_edges_from_the_vacuum_eV": {"r²SCAN+rVV10": {"highest_filled": -5.14, "lowest_empty": -4.15}, "HSE06-D3(BJ)": {"highest_filled": -5.35, "lowest_empty": -3.94}}, "dipole_e_Å": -0.07}, {"state": "the arriving gas", "is": "a molecule of SnH₄", "lengths_Å": {"Sn83–H84": 1.7}, "stiff_vibrations_per_cm": [1944, 1950, 1950, 1950], "bonded_neighbours_Å": {"Sn83": "H84 1.70, H86 1.70, H87 1.71, H85 1.71", "H84": "Sn83 1.70"}, "loewdin_charges_e": {"Sn83": 0.6, "H84": -0.1, "mean of all atoms": 0.04}, "homo_lumo_gap_eV": {"r²SCAN+rVV10": 7.91, "HSE06-D3(BJ)": 8.1}}, {"state": "the path's start", "is": "a minimum", "energy_eV": -0.61, "lengths_Å": {"Sn83–Si5": 3.76, "H84–Si2": 1.72, "Sn83–H84": 1.82}, "stiff_vibrations_per_cm": [1551, 1928, 1973, 1997, 2111, 2144], "bonded_neighbours_Å": {"Si2": "H84 1.72, Si5 2.33, Si14 2.35, Si4 2.36, Sn83 3.16", "Si5": "Si2 2.33, Si3 2.37, Si17 2.39", "Sn83": "H85 1.69, H86 1.70, H87 1.71, H84 1.82, Si2 3.16", "H84": "Si2 1.72, Sn83 1.82"}, "loewdin_charges_e": {"Si2": 0.2, "Si5": -0.24, "Sn83": 0.76, "H84": -0.09, "mean of all atoms": 0.04}, "gap_eV": {"r²SCAN+rVV10": 1.44, "HSE06-D3(BJ)": 1.87}, "dipole_e_Å": 0.41, "other_bonds_since_the_reactants": "Si2–Sn83 formed"}, {"state": "the saddle", "is": "a saddle", "energy_eV": -0.52, "lengths_Å": {"Sn83–Si5": 3.21, "H84–Si2": 1.62, "Sn83–H84": 1.94}, "angles_deg": {"H84–Sn83–Si5": 71, "Sn83–H84–Si2": 114}, "imaginary_wavenumber_per_cm": 75, "stiff_vibrations_per_cm": [1604, 1868, 1941, 1982, 2114, 2142], "bonded_neighbours_Å": {"Si2": "H84 1.62, Si5 2.34, Si14 2.35, Si4 2.36, Sn83 2.99", "Si5": "Si2 2.34, Si3 2.36, Si17 2.37, Sn83 3.21", "Sn83": "H85 1.70, H86 1.70, H87 1.73, H84 1.94, Si2 2.99, Si5 3.21", "H84": "Si2 1.62, Sn83 1.94"}, "loewdin_charges_e": {"Si2": 0.18, "Si5": -0.26, "Sn83": 0.78, "H84": -0.07, "mean of all atoms": 0.04}, "gap_eV": {"r²SCAN+rVV10": 1.47, "HSE06-D3(BJ)": 1.88}, "dipole_e_Å": 0.35}, {"state": "the path's end", "is": "a minimum", "energy_eV": -2.7, "lengths_Å": {"Sn83–Si5": 2.59, "H84–Si2": 1.5, "Sn83–H84": 3.94}, "stiff_vibrations_per_cm": [1893, 1900, 1928, 2144, 2145, 2148], "bonded_neighbours_Å": {"Si2": "H84 1.50, Si5 2.35, Si14 2.35, Si4 2.35", "Si5": "Si3 2.34, Si2 2.35, Si17 2.35, Sn83 2.59", "Sn83": "H86 1.71, H85 1.72, H87 1.72, Si5 2.59", "H84": "Si2 1.50"}, "loewdin_charges_e": {"Si2": 0.15, "Si5": -0.05, "Sn83": 0.47, "H84": -0.05, "mean of all atoms": 0.04}, "gap_eV": {"r²SCAN+rVV10": 2.05, "HSE06-D3(BJ)": 2.49}, "dipole_e_Å": -0.04}]}, "structures": {"about": "Positions in Å of the reacting groups and the atoms that hold them, with the vacuum along +z. The slab is periodic in its plane, so two bonded atoms may be printed a cell apart. The minima and saddles are r²SCAN+rVV10's.", "the path's start": "Si2 3.99 1.60 14.61; Si3 7.61 1.42 14.86; Si4 1.93 2.72 14.83; Si5 5.81 2.94 15.19; Si14 3.86 -0.03 12.93; Si17 5.75 4.01 13.07; Sn83 4.12 0.59 17.60; H84 3.80 0.39 15.82; H85 5.81 0.64 17.73; H86 3.30 2.01 18.05; H87 3.41 -0.83 18.22", "the saddle": "Si2 3.96 1.54 14.64; Si3 7.62 1.41 14.85; Si4 1.92 2.72 14.83; Si5 5.80 2.90 15.13; Si14 3.84 -0.06 12.92; Si17 5.77 4.05 13.06; Sn83 4.42 1.34 17.58; H84 3.83 0.55 15.91; H85 6.07 1.02 17.84; H86 3.72 2.83 18.01; H87 3.48 0.07 18.27", "the path's end": "Si2 3.85 1.36 14.87; Si3 7.68 1.36 14.86; Si4 1.93 2.70 14.88; Si5 5.77 2.71 14.91; Si14 3.84 -0.01 12.96; Si17 5.77 4.09 13.00; Sn83 5.80 3.70 17.30; H84 3.86 0.49 16.09; H85 7.26 3.18 18.04; H86 5.70 5.40 17.48; H87 4.49 2.99 18.15"}, "run_times": ["relaxations with the learned potential PET-MAD and D3(BJ) (82 atoms): 29 s on 8 vCPUs (AMD EPYC).", "search for the step's paths with the learned potential PET-MAD and D3(BJ) (87 atoms): 1,944 s on 16 vCPUs (AMD EPYC).", "r²SCAN+rVV10 relaxation in our DFT code, with the learned potential PET-MAD choosing the steps, 2 runs (82 to 87 atoms): 37 to 65 s each on 16 vCPUs (AMD EPYC).", "r²SCAN+rVV10 single point in our DFT code, with a search for lower electronic states, 5 runs (82 to 87 atoms): 66 to 106 s each on 16 vCPUs (AMD EPYC).", "r²SCAN+rVV10 relaxation of a molecule in our DFT code, with the learned potential PET-MAD choosing the steps (5 atoms): 16 s on 8 vCPUs (AMD EPYC).", "r²SCAN+rVV10 single point of a molecule in our DFT code, with a search for lower electronic states (5 atoms): 17 s on 8 vCPUs (AMD EPYC).", "r²SCAN+rVV10 search for saddles and their ends in our DFT code, with the learned potential PET-MAD choosing the steps (87 atoms): 542 s on 16 vCPUs (AMD EPYC).", "rev-vdW-DF2 single point of a molecule in our DFT code, with a search for lower electronic states (5 atoms): 12 s on 8 vCPUs (AMD EPYC).", "RPBE single point of a molecule in our DFT code, with a search for lower electronic states (5 atoms): 8 s on 8 vCPUs (AMD EPYC).", "HSE06-D3(BJ) single point of a molecule in our DFT code, with a search for lower electronic states (5 atoms): 15 s on 8 vCPUs (AMD EPYC).", "rev-vdW-DF2 single point in our DFT code, with a search for lower electronic states (82 atoms): 43 s on 16 vCPUs (AMD EPYC).", "RPBE single point in our DFT code, with a search for lower electronic states (82 atoms): 32 s on 16 vCPUs (AMD EPYC).", "HSE06-D3(BJ) single point in our DFT code, with a search for lower electronic states (82 atoms): 18 s on one H200.", "rev-vdW-DF2 single points on 3 structures in our DFT code, with a search for lower electronic states (87 atoms): 212 s on 16 vCPUs (AMD EPYC).", "RPBE single points on 3 structures in our DFT code, with a search for lower electronic states (87 atoms): 151 s on 16 vCPUs (AMD EPYC).", "HSE06-D3(BJ) single points on 3 structures in our DFT code, with a search for lower electronic states (87 atoms): 45 s on one H200.", "r²SCAN+rVV10 force constants by finite differences in our DFT code, 4 runs (82 to 87 atoms): 259 to 867 s each on 16 vCPUs (AMD EPYC, Intel Xeon).", "r²SCAN+rVV10 force constants by finite differences in our DFT code (5 atoms): 55 s on 8 vCPUs (AMD EPYC).", "single points of a molecule or a capped cluster in HSE06-D3(BJ), ωB97M-V, r²SCAN+rVV10, in a triple-zeta basis, in our DFT code, 5 runs (5 to 23 atoms): 6 to 41 s each on 8 vCPUs (AMD EPYC, Intel Xeon).", "CCSD(T) of a molecule or a capped cluster in a triple-zeta basis, with MP2 in a quadruple-zeta one, in our DFT code, 4 runs (18 to 23 atoms): 45 to 223 s each on 16 vCPUs (AMD EPYC).", "CCSD(T) of a molecule or a capped cluster in a triple-zeta basis, with MP2 in a quadruple-zeta one, in our DFT code (5 atoms): 9 s on 8 vCPUs (AMD EPYC)."]}